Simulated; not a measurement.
{"formula": "MnIn2Zr2S6", "space_group": "C2/m", "property": "refractive index and optical absorption", "method": {"name": "r²SCAN by independent particles, moved to HSE06's gap, without excitons, local fields, phonons or spin–orbit coupling", "program": "dft", "known_error": "We have no test on magnets, and in our tests on 54 other crystals with direct gaps over 1.2 eV, it missed the refractive index measured below the gap by 3% on average."}, "notes": ["In a magnet one shift for all transitions is crude, and those within an ion's own shell, which colour many such crystals, are missing.", "Spin–orbit coupling, which is left out, may change the gap and this spectrum.", "The onsets share the error of HSE06's gap. In our tests on eight chalcogenides of divalent manganese, HSE06 missed the measured gap by 0.3 eV on average, and was about 1 eV too narrow in the one oxide.", "The remaining notes are on the crystal's structure and ground state.", "r²SCAN can choose the wrong magnetic order, or give one to a crystal that really has none."], "caution": "The crystal's structure or ground state is in some doubt; see the notes after the results.", "values": {"refractive_index_at_long_wavelengths": 2.99, "electronic_permittivity": 8.93, "refractive_index_at_589_nm": 3.9, "refractive_index_at_589_nm_by_polarisation": {"along b": 3.68, "at 7° from a": 3.76, "nearly perpendicular to the ab plane": 4.26}, "birefringence_at_long_wavelengths": 0.186, "birefringence_at_589_nm": 0.578, "abbe_number": null, "onset_of_direct_absorption_at_1_per_μm_eV": 1.83, "onset_above_band_gap_eV": 0.8, "onset_of_direct_absorption_at_10_per_μm_eV": 2.13, "direct_absorption_at_589_nm_per_μm": 9.4, "efficiency_of_an_ideal_solar_cell_0.5_μm_thick_by_direct_absorption_percent": 12.5}, "structure": {"cell": {"a": 6.409, "b": 11.139, "c": 7.728, "beta": 105.7}, "sites": [["Mn", "2a", 0, 0, 0], ["In", "4h", 0, 0.1645, 0.5], ["Zr", "4g", 0, 0.3334, 0], ["S", "4i", 0.2704, 0, 0.8084], ["S", "8j", 0.2338, 0.1708, 0.1968]], "relaxed_in": "r²SCAN", "starting_structure": "a calculated one from the Alexandria database"}, "ground_state": {"method": "r²SCAN", "program": "dft", "energy_above_hull_meV_per_atom": 40, "magnetic_order": "antiferromagnetic"}, "notes_on_the_results": {"notes": ["Every transition is moved up by 0.64 eV, which makes the least direct gap 1.74 eV, as in HSE06. The band gap in HSE06 is 1.03 eV, and without phonons nothing is absorbed between the two.", "The transition across r²SCAN's least direct gap is weak: its Kane energy 2|p|²/m is 0.09 eV, as a mean over polarisations. The first transition at that point whose mean Kane energy is 1 eV or more lies 1.33 eV higher.", "Some polarisation reaches 1 per μm at 1.80 eV, and at 1.95 eV all of them do, a spread of 0.15 eV. The first polarisation lies perpendicular to the ab plane and the last at 21° from a, 69° apart.", "Up to 9 eV, the mean ε₂, smoothed by 0.1 eV, has peaks of 8.4 at 2.4 eV, 12 at 3.7 eV and 9.7 at 5.9 eV.", "Light of 589 nm lies above the direct gap, so the index there is the real part of a complex one, which we haven't tested and which can change fast with the wavelength. The mean index doesn't rise from 656 nm to 486, where it is 3.63 and 3.22, so it has no Abbe number.", "Sunlight (AM1.5G) offers 46.6 mA/cm² above the band gap of 1.03 eV, of which a film 500 nm thick on a mirror, with no reflection at its front, absorbs 19.0 by direct transitions. With only the radiative loss of a perfect absorber with that gap, a film's efficiency would be 12.5%. With so indirect a gap a real film also absorbs with a phonon's help, as silicon does, and could be far more efficient.", "The remaining notes are on the crystal's structure and ground state.", "Without a U, the gap in r²SCAN of a compound with moments on an open d shell can be several times too narrow."]}, "run_times": {"this_property": ["HSE06 single point with band energies, 2 runs (22 atoms, 20 k-points, bands at 2 k-points, spin-polarised): 43 to 57 s each on 32 vCPUs (AMD EPYC).", "PBEsol+U single point, 2 runs (22 atoms, 9 k-points, spin-polarised): 9 to 12 s each on 4 vCPUs (AMD EPYC).", "PBEsol+U search for the lowest filling of the orbitals (22 atoms, 9 k-points, spin-polarised, light settings): 13 s on 4 vCPUs (AMD EPYC).", "r²SCAN single point with independent-particle optics (22 atoms, 80 k-points, 40-point k-mesh for the optics, 229 bands, k·p interpolation between the k-points, spin-polarised): 1.8 min on 16 vCPUs (AMD EPYC).", "r²SCAN single point with independent-particle optics (22 atoms, 80 k-points, 1 k-point for the optics, 63 empty bands, spin-polarised): 44 s on 16 vCPUs (AMD EPYC).", "Together these used 97 vCPU-minutes."]}}